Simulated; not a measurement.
{"formula": "CsNiF3", "space_group": "R-3m", "property": "dielectric response", "method": {"name": "r²SCAN+U (U = 2.4 eV on Ni) finite displacements for the vibrations and the Born charges, by forces and Berry phases, and HSE06 perturbation theory for the electronic permittivity, at 0 K, in its magnetic order", "program": "dft", "known_error": "In our tests of this method on magnetic insulators in which HSE06 gave a value, most of them with a U, the electronic permittivity was typically 5% from the measured one (12 crystals, whose mean errors reached 10%), and the static one typically 7% (15, many measured at room temperature, whose mean errors reached 21%)."}, "notes": ["Perturbation theory here doesn't take r²SCAN with spin, so the electronic permittivity is HSE06's, on the same structure.", "The indices and the reflectance, at normal incidence, hold well below the gap and above the vibrations, and the polarisability is by Clausius and Mossotti's relation. A single permittivity is a mean over directions, and the single index and the reflectance follow from the mean electronic permittivity. The principal indices are listed lowest first, and the birefringence is their spread.", "Tensors have x along a and y in the plane of a and b, and a Born tensor is that of the atom at its site's listed position, with a row for each direction of the field. An element's sites are numbered in the structure's order.", "The listed frequencies are harmonic, at Γ and transverse, with each degenerate set given once. Stability away from Γ wasn't calculated.", "The remaining notes are on the crystal's structure and ground state.", "In our tests on five chlorides and bromides, the gap in r²SCAN with a U was up to 1.5 eV too narrow. We have tested no fluoride, whose gap may be several eV too narrow.", "r²SCAN+U can choose the wrong magnetic order, or give one to a crystal that really has none."], "structure": {"cell": {"a": 6.149, "c": 22.292}, "sites": [["Cs", "3a", 0, 0, 0], ["Cs", "6c", 0, 0, 0.2147], ["Ni", "3b", 0, 0, 0.5], ["Ni", "6c", 0, 0, 0.3793], ["F", "9e", 0.5, 0, 0], ["F", "18h", 0.1421, 0.8579, 0.5595]], "relaxed_in": "r²SCAN+U (U = 2.4 eV on Ni)", "starting_structure": "a calculated one from the Materials Project"}, "values": {"static_permittivity": 5.99, "electronic_permittivity": 2.41, "ionic_permittivity": 3.57, "refractive_index": 1.55, "principal_refractive_indices": [1.547, 1.547, 1.565], "birefringence": 0.018, "reflectance_below_the_gap": 0.047, "electronic_polarisability_Å3_per_formula_unit": 6.19, "static_permittivity_tensor": [[5.62, 0, 0], [0, 5.62, 0], [0, 0, 6.71]], "electronic_permittivity_tensor": [[2.39, 0, 0], [0, 2.39, 0], [0, 0, 2.45]], "born_charges_e": [{"site": "Cs1", "mean": 1.4, "tensor": [[1.45, 0, 0], [0, 1.45, 0], [0, 0, 1.3]]}, {"site": "Cs2", "mean": 1.38, "tensor": [[1.42, 0, 0], [0, 1.42, 0], [0, 0, 1.3]]}, {"site": "Ni1", "mean": 1.95, "tensor": [[1.7, 0, 0], [0, 1.7, 0], [0, 0, 2.45]]}, {"site": "Ni2", "mean": 2.15, "tensor": [[2.07, 0, 0], [0, 2.07, 0], [0, 0, 2.3]]}, {"site": "F1", "mean": -1.2, "tensor": [[-0.93, 0, 0], [0, -1.57, 0.37], [0, 0.4, -1.1]]}, {"site": "F2", "mean": -1.14, "tensor": [[-1.14, 0.14, -0.01], [0.14, -0.99, 0.01], [0.01, 0, -1.28]]}], "infrared_active_frequencies_cm-1": [67, 71, 82, 107, 116, 184, 212, 221, 262, 266, 276, 328, 349, 387, 439, 459], "permittivity_that_each_adds": [0.13, 0.04, 0.6, 1.04, 0.01, 0.03, 0.06, 0.14, 0.37, 0.14, 0.03, 0.49, 0.13, 0.37, 0.01, 0.0], "other_optical_frequencies_cm-1": [70, 76, 144, 150, 164, 200, 223, 256, 266, 345, 397, 439], "highest_polar_longitudinal_frequency_cm-1": 460}, "measured": ["Measured on CsNiF3 (P63/mmc): refractive index 1.4784 (at 589 nm, middle principal value).", "Measured on CsNiF3 (P63/mmc): refractive index 1.5102 (at 589 nm, greatest principal value)."], "ground_state": {"method": "r²SCAN+U", "program": "dft", "energy_above_hull_meV_per_atom": 0, "magnetic_order": "antiferromagnetic"}, "notes_on_the_results": {"notes": ["Of the 3.57 that the ions add to the mean permittivity, 1.04 comes from the vibration at 107 cm⁻¹ (kinetic energy 46% Cs, 29% Ni and 25% F), 0.60 from that at 82 cm⁻¹ (55% Cs, 25% Ni and 21% F) and 0.49 from that at 328 cm⁻¹ (65% F and 35% Ni). The lowest vibration that adds 0.1 or more is at 67 cm⁻¹ (92% Cs), and adds 0.13. The polar vibrations' mean frequency, weighted by what each adds and taken over inverse squares, is 122 cm⁻¹.", "The lowest optical vibration's kinetic energy is 92% Cs, and the highest one's 85% F and 15% Ni.", "The structure's symmetry forbids piezoelectricity.", "For comparison, the crystal was relaxed again and calculated wholly in PBEsol, with a U of 6.2 eV on Ni. Its volume there is 1.3% smaller. Its gap on the k-mesh is then 5.04 eV. That gives a mean electronic permittivity of 2.61 and a static one of 6.86, with the lowest vibration at 62 cm⁻¹. That relaxation, and any run in PBEsol with phonons or Berry phases, count in this record's times, but not in its values."]}, "run_times": {"this_property": ["r²SCAN+U finite-difference Γ-point phonons with their ground state (30 atoms, 25 k-points, spin-polarised): 5.9 min on 16 vCPUs (AMD EPYC).", "r²SCAN+U single point with Berry-phase polarisation, 13 runs (30 atoms, 4×4×4 k-mesh, spin-polarised): 21 s to 2.3 min each on 16 vCPUs, summing to 11 min.", "HSE06 single point (30 atoms, 16 k-points, spin-polarised): 84 s on 16 vCPUs (Intel Xeon).", "HSE06 DFPT permittivity and Born charges with their ground state (30 atoms, 16 k-points, further k-points of its own for the field's response, spin-polarised): 5.2 min on 32 vCPUs (AMD EPYC).", "PBEsol+U single point (30 atoms, 25 k-points, spin-polarised): 19 s on 4 vCPUs (AMD EPYC).", "PBEsol+U single point (30 atoms, 100 k-points, spin-polarised): 11 s on 16 vCPUs (AMD EPYC).", "PBEsol+U relaxation (30 atoms, 25 k-points, spin-polarised, 5 steps): 13 s on 16 vCPUs (AMD EPYC).", "PBEsol+U single point with band energies, 2 runs (30 atoms, 100 k-points, spin-polarised): 31 s (bands at 43 k-points) and 60 s (bands at 34 k-points) on 16 vCPUs (AMD EPYC).", "PBEsol+U DFPT Γ-point phonons, permittivity and Born charges with their ground state (30 atoms, 25 k-points, further k-points of its own for the field's response, spin-polarised): 2.1 min on 16 vCPUs (AMD EPYC).", "Together these used 8.8 vCPU-hours."]}}